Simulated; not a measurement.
{"series": "AlN with 6 X on cation sites and 6 Hf on cation sites, in a cell of 48 formula units, stress-free", "what_changes": "the element X", "about": "These values are gathered from the members' own records, and the series may have further members that aren't given here. A pair of members is compared in the methods that have both. The methods disagree on it if two put it in opposite orders, each by more than any stated margin, and it's otherwise too close to tell if one is within that margin. Signs are counted likewise. A percentage is null where the mean size is within the margin. Agreement between methods doesn't show that they're right.", "quantities": [{"quantity": "the rock salt phase's energy over the wurtzite phase's, in meV per formula unit", "methods_and_checks": ["DFT, from structures that the learned potential PET-MAD proposed. Each semilocal functional has its own relaxations, and any other method is a single point on those of r²SCAN+rVV10. Rock salt's cations are always quasi-random. The nearest checks against measurements follow, for r²SCAN+rVV10. The dopant's share past which rock salt is lower than wurtzite, against where it first appears in films: 33% off on 4 values (mark 25%). This missed our marks. It's 49% against 35 to 40% in AlScN, 37% against 58% in ZnMgO, and 19% against 30% in AlCrN."], "members": [{"member": "Mg", "r²SCAN+rVV10": 153.7, "r²SCAN": 197.7, "PBEsol": 77.6, "LDA": 60.6, "HSE06": 155.0}, {"member": "Ca", "r²SCAN+rVV10": 241.0, "r²SCAN": 285.8, "PBEsol": 155.4, "LDA": 138.9, "HSE06": 248.7}, {"member": "Zn", "r²SCAN+rVV10": 254.9, "r²SCAN": 300.2, "PBEsol": 178.8, "LDA": 168.9, "HSE06": 256.6}, {"member": "Be", "r²SCAN+rVV10": 234.1, "r²SCAN": 271.6, "PBEsol": 155.2, "LDA": 144.0, "HSE06": 227.5}, {"member": "Sr", "note": "Its own record lists a doubt. In r²SCAN, the rock salt phase distorted past our own limit of 0.40 Å rms.", "r²SCAN+rVV10": 338.4, "PBEsol": 261.1, "LDA": 252.6, "HSE06": 342.1}], "agreement": {"margin": 2.0, "all methods": {"on_each_member's_sign": {"agree": 5, "disagree": 0}, "on_each_pair's_order": {"agree": 9, "disagree": 1}}, "PBEsol against r²SCAN+rVV10": {"on_each_member's_sign": {"agree": 5, "disagree": 0}, "on_each_pair's_order": {"agree": 9, "disagree": 0, "too_close_to_tell": 1}, "mean_difference": -78.8, "mean_absolute_difference_as_percent_of_the_mean_size": 32.2, "mean_absolute_difference_in_changes_between_members_as_percent_of_their_mean_size": 5.6}, "LDA against r²SCAN+rVV10": {"on_each_member's_sign": {"agree": 5, "disagree": 0}, "on_each_pair's_order": {"agree": 9, "disagree": 1}, "mean_difference": -91.4, "mean_absolute_difference_as_percent_of_the_mean_size": 37.4, "mean_absolute_difference_in_changes_between_members_as_percent_of_their_mean_size": 10.2}, "HSE06 against r²SCAN+rVV10": {"on_each_member's_sign": {"agree": 5, "disagree": 0}, "on_each_pair's_order": {"agree": 10, "disagree": 0}, "mean_difference": 1.56, "mean_absolute_difference_as_percent_of_the_mean_size": 1.7, "mean_absolute_difference_in_changes_between_members_as_percent_of_their_mean_size": 7.9}, "r²SCAN against r²SCAN+rVV10": {"on_each_member's_sign": {"agree": 4, "disagree": 0}, "on_each_pair's_order": {"agree": 6, "disagree": 0}, "mean_difference": 42.9, "mean_absolute_difference_as_percent_of_the_mean_size": 19.4, "mean_absolute_difference_in_changes_between_members_as_percent_of_their_mean_size": 7.8}}}, {"quantity": "the wurtzite phase's gap, in eV", "methods_and_checks": ["DFT, from structures that the learned potential PET-MAD proposed. Each semilocal functional has its own relaxations, and any other method is a single point on those of r²SCAN+rVV10. The gap counts a defect's level. The nearest checks against measurements follow. The HSE06 gap, against AlScN, AlBN, AlYN and ZnMgO films: 12% off on 13 values (mark 10%); the changes are 39% off; 7 of 8 go the right way. This missed our marks."], "members": [{"member": "Mg", "r²SCAN+rVV10": 2.49, "r²SCAN": 2.51, "PBEsol": 2.11, "LDA": 2.07, "HSE06": 3.29}, {"member": "Ca", "r²SCAN+rVV10": 2.11, "r²SCAN": 2.13, "PBEsol": 1.76, "LDA": 1.72, "HSE06": 2.91}, {"member": "Zn", "r²SCAN+rVV10": 2.28, "r²SCAN": 2.31, "PBEsol": 1.92, "LDA": 1.88, "HSE06": 3.1}, {"member": "Be", "r²SCAN+rVV10": 2.83, "r²SCAN": 2.86, "PBEsol": 2.4, "LDA": 2.37, "HSE06": 3.6}, {"member": "Sr", "r²SCAN+rVV10": 1.75, "r²SCAN": 1.78, "PBEsol": 1.44, "LDA": 1.38, "HSE06": 2.54}], "agreement": {"margin": 0.03, "all methods": {"on_each_member's_sign": {"agree": 5, "disagree": 0}, "on_each_pair's_order": {"agree": 10, "disagree": 0}}, "r²SCAN against r²SCAN+rVV10": {"on_each_member's_sign": {"agree": 5, "disagree": 0}, "on_each_pair's_order": {"agree": 10, "disagree": 0}, "mean_difference": 0.026, "mean_absolute_difference_as_percent_of_the_mean_size": 1.1, "mean_absolute_difference_in_changes_between_members_as_percent_of_their_mean_size": 1.2}, "PBEsol against r²SCAN+rVV10": {"on_each_member's_sign": {"agree": 5, "disagree": 0}, "on_each_pair's_order": {"agree": 10, "disagree": 0}, "mean_difference": -0.366, "mean_absolute_difference_as_percent_of_the_mean_size": 16.0, "mean_absolute_difference_in_changes_between_members_as_percent_of_their_mean_size": 10.6}, "LDA against r²SCAN+rVV10": {"on_each_member's_sign": {"agree": 5, "disagree": 0}, "on_each_pair's_order": {"agree": 10, "disagree": 0}, "mean_difference": -0.408, "mean_absolute_difference_as_percent_of_the_mean_size": 17.8, "mean_absolute_difference_in_changes_between_members_as_percent_of_their_mean_size": 8.3}, "HSE06 against r²SCAN+rVV10": {"on_each_member's_sign": {"agree": 5, "disagree": 0}, "on_each_pair's_order": {"agree": 10, "disagree": 0}, "mean_difference": 0.796, "mean_absolute_difference_as_percent_of_the_mean_size": 34.7, "mean_absolute_difference_in_changes_between_members_as_percent_of_their_mean_size": 4.3}}}, {"quantity": "the barrier to uniform reversal by the layered hexagonal structure, in meV per formula unit", "methods_and_checks": ["DFT, from structures that the learned potential PET-MAD proposed. Each semilocal functional has its own relaxations, and any other method is a single point on those of r²SCAN+rVV10. A barrier is its top over the starting state, so it leaves out the larger climb from any lower structure on the way. Barriers have no measured values. The nearest checks against measurements follow, for r²SCAN+rVV10. The steepest slope of a uniform reversal's energy against its polarisation, in stress-free cells, against alloy films' coercive fields: 4.0 times as large on 9 values (mark 50%). This missed our marks. In clamped AlScN it's 6 times. Films switch by nuclei and moving walls. That slope's relative changes, against those of coercive fields: the changes are 39% off; 12 of 14 go the right way. This met our marks."], "members": [{"member": "Mg", "r²SCAN+rVV10": 116.4, "r²SCAN": 125.4, "PBEsol": 89.8, "LDA": 85.8, "HSE06": 115.1}, {"member": "Ca", "r²SCAN+rVV10": 166.0, "r²SCAN": 176.6, "PBEsol": 128.8, "LDA": 123.7, "HSE06": 164.9}, {"member": "Zn", "r²SCAN+rVV10": 165.9, "r²SCAN": 175.6, "PBEsol": 135.7, "LDA": 134.4, "HSE06": 163.5}, {"member": "Be", "r²SCAN+rVV10": 168.1, "r²SCAN": 175.7, "PBEsol": 136.3, "LDA": 135.0, "HSE06": 165.5}, {"member": "Sr", "note": "Its own record lists a doubt. In r²SCAN the band by the layered hexagonal structure settled on another way than in r²SCAN+rVV10, so its top (217.5 meV per formula unit) isn't counted as this route's barrier. In PBEsol the band by the layered hexagonal structure settled on another way than in r²SCAN+rVV10, so its top (167.8 meV per formula unit) isn't counted as this route's barrier. In LDA the band by the layered hexagonal structure settled on another way than in r²SCAN+rVV10, so its top (167.0 meV per formula unit) isn't counted as this route's barrier.", "r²SCAN+rVV10": 237.5, "HSE06": 233.2}], "agreement": {"margin": 2.0, "all methods": {"on_each_member's_sign": {"agree": 5, "disagree": 0}, "on_each_pair's_order": {"agree": 7, "disagree": 0, "too_close_to_tell": 3}}, "HSE06 against r²SCAN+rVV10": {"on_each_member's_sign": {"agree": 5, "disagree": 0}, "on_each_pair's_order": {"agree": 7, "disagree": 0, "too_close_to_tell": 3}, "mean_difference": -2.34, "mean_absolute_difference_as_percent_of_the_mean_size": 1.4, "mean_absolute_difference_in_changes_between_members_as_percent_of_their_mean_size": 3.2}, "r²SCAN against r²SCAN+rVV10": {"on_each_member's_sign": {"agree": 4, "disagree": 0}, "on_each_pair's_order": {"agree": 3, "disagree": 0, "too_close_to_tell": 3}, "mean_difference": 9.22, "mean_absolute_difference_as_percent_of_the_mean_size": 6.0, "mean_absolute_difference_in_changes_between_members_as_percent_of_their_mean_size": 6.2}, "PBEsol against r²SCAN+rVV10": {"on_each_member's_sign": {"agree": 4, "disagree": 0}, "on_each_pair's_order": {"agree": 4, "disagree": 0, "too_close_to_tell": 2}, "mean_difference": -31.4, "mean_absolute_difference_as_percent_of_the_mean_size": 20.4, "mean_absolute_difference_in_changes_between_members_as_percent_of_their_mean_size": 21.5}, "LDA against r²SCAN+rVV10": {"on_each_member's_sign": {"agree": 4, "disagree": 0}, "on_each_pair's_order": {"agree": 4, "disagree": 0, "too_close_to_tell": 2}, "mean_difference": -34.4, "mean_absolute_difference_as_percent_of_the_mean_size": 22.3, "mean_absolute_difference_in_changes_between_members_as_percent_of_their_mean_size": 23.6}}}, {"quantity": "the barrier on the lowest free path found, in meV per formula unit", "methods_and_checks": ["DFT, from structures that the learned potential PET-MAD proposed. Each semilocal functional has its own relaxations, and any other method is a single point on those of r²SCAN+rVV10. A barrier is its top over the starting state, so it leaves out the larger climb from any lower structure on the way. On a free path the rows of atoms needn't reverse in step, so its barrier depends on the cell's size. The main method is r²SCAN+rVV10. The other methods have only the saddle that is highest in the main one. Barriers have no measured values. The nearest checks against measurements follow, for r²SCAN+rVV10. The steepest slope of a uniform reversal's energy against its polarisation, in stress-free cells, against alloy films' coercive fields: 4.0 times as large on 9 values (mark 50%). This missed our marks. In clamped AlScN it's 6 times. Films switch by nuclei and moving walls. That slope's relative changes, against those of coercive fields: the changes are 39% off; 12 of 14 go the right way. This met our marks."], "members": [{"member": "Mg", "r²SCAN+rVV10": 66.2, "r²SCAN": 63.4, "PBEsol": 63.1, "LDA": 65.8, "HSE06": 62.6}, {"member": "Ca", "r²SCAN+rVV10": 61.4, "r²SCAN": 59.3, "PBEsol": 57.5, "LDA": 59.5, "HSE06": 58.5}, {"member": "Zn", "r²SCAN+rVV10": 70.7, "r²SCAN": 68.8, "PBEsol": 67.9, "LDA": 70.3, "HSE06": 66.8}, {"member": "Be", "r²SCAN+rVV10": 60.5, "r²SCAN": 56.4, "PBEsol": 60.2, "LDA": 63.2, "HSE06": 56.4}, {"member": "Sr", "r²SCAN+rVV10": 45.3, "r²SCAN": 41.2, "PBEsol": 48.8, "LDA": 51.2, "HSE06": 40.2}], "agreement": {"margin": 2.0, "all methods": {"on_each_member's_sign": {"agree": 5, "disagree": 0}, "on_each_pair's_order": {"agree": 9, "disagree": 1}}, "r²SCAN against r²SCAN+rVV10": {"on_each_member's_sign": {"agree": 5, "disagree": 0}, "on_each_pair's_order": {"agree": 9, "disagree": 0, "too_close_to_tell": 1}, "mean_difference": -3.0, "mean_absolute_difference_as_percent_of_the_mean_size": 4.9, "mean_absolute_difference_in_changes_between_members_as_percent_of_their_mean_size": 11.3}, "PBEsol against r²SCAN+rVV10": {"on_each_member's_sign": {"agree": 5, "disagree": 0}, "on_each_pair's_order": {"agree": 9, "disagree": 0, "too_close_to_tell": 1}, "mean_difference": -1.32, "mean_absolute_difference_as_percent_of_the_mean_size": 4.5, "mean_absolute_difference_in_changes_between_members_as_percent_of_their_mean_size": 31.2}, "LDA against r²SCAN+rVV10": {"on_each_member's_sign": {"agree": 5, "disagree": 0}, "on_each_pair's_order": {"agree": 9, "disagree": 0, "too_close_to_tell": 1}, "mean_difference": 1.18, "mean_absolute_difference_as_percent_of_the_mean_size": 3.7, "mean_absolute_difference_in_changes_between_members_as_percent_of_their_mean_size": 33.1}, "HSE06 against r²SCAN+rVV10": {"on_each_member's_sign": {"agree": 5, "disagree": 0}, "on_each_pair's_order": {"agree": 9, "disagree": 0, "too_close_to_tell": 1}, "mean_difference": -3.92, "mean_absolute_difference_as_percent_of_the_mean_size": 6.4, "mean_absolute_difference_in_changes_between_members_as_percent_of_their_mean_size": 8.7}}}, {"quantity": "the polarisation that reverses by the layered hexagonal structure, in μC/cm²", "methods_and_checks": ["DFT, from structures that the learned potential PET-MAD proposed. Each semilocal functional has its own relaxations, and any other method is a single point on those of r²SCAN+rVV10. The nearest checks against measurements follow, for r²SCAN+rVV10. The polarisation, against the remanent one of AlScN, AlBN, AlYN, AlGdN, GaScN and ZnMgO films: 7% off on 15 values (mark 10%); the changes are 37% off; 6 of 6 go the right way. This met our marks."], "members": [{"member": "Mg", "r²SCAN+rVV10": 118.7, "r²SCAN": 119.0, "PBEsol": 117.4, "LDA": 118.7}, {"member": "Ca", "r²SCAN+rVV10": 116.2, "r²SCAN": 116.3, "PBEsol": 115.1, "LDA": 116.3}, {"member": "Zn", "r²SCAN+rVV10": 121.7, "r²SCAN": 121.7, "PBEsol": 120.7, "LDA": 122.3}, {"member": "Be", "r²SCAN+rVV10": 121.8, "r²SCAN": 121.5, "PBEsol": 120.7, "LDA": 122.4}, {"member": "Sr", "r²SCAN+rVV10": 118.2, "r²SCAN": 118.0, "PBEsol": 117.2, "LDA": 118.9}], "agreement": {"margin": 0.3, "all methods": {"on_each_member's_sign": {"agree": 5, "disagree": 0}, "on_each_pair's_order": {"agree": 8, "disagree": 0, "too_close_to_tell": 2}}, "r²SCAN against r²SCAN+rVV10": {"on_each_member's_sign": {"agree": 5, "disagree": 0}, "on_each_pair's_order": {"agree": 9, "disagree": 0, "too_close_to_tell": 1}, "mean_difference": -0.02, "mean_absolute_difference_as_percent_of_the_mean_size": 0.2, "mean_absolute_difference_in_changes_between_members_as_percent_of_their_mean_size": 10.2}, "PBEsol against r²SCAN+rVV10": {"on_each_member's_sign": {"agree": 5, "disagree": 0}, "on_each_pair's_order": {"agree": 8, "disagree": 0, "too_close_to_tell": 2}, "mean_difference": -1.1, "mean_absolute_difference_as_percent_of_the_mean_size": 0.9, "mean_absolute_difference_in_changes_between_members_as_percent_of_their_mean_size": 4.8}, "LDA against r²SCAN+rVV10": {"on_each_member's_sign": {"agree": 5, "disagree": 0}, "on_each_pair's_order": {"agree": 8, "disagree": 0, "too_close_to_tell": 2}, "mean_difference": 0.4, "mean_absolute_difference_as_percent_of_the_mean_size": 0.3, "mean_absolute_difference_in_changes_between_members_as_percent_of_their_mean_size": 12.9}}}]}